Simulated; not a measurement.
{"formula": "CuCo5Te8", "space_group": "F-43m", "property": "orbital make-up of the electronic states", "method": {"name": "r²SCAN, with Löwdin's projections of the states", "program": "our DFT code", "known_error": "In our tests on 61 crystals, our DFT code and VASP agreed within 0.05 eV on a centre and 1 point on a share nine times in ten, but another choice of orbitals often changes a share by 10 to 60% of itself, and typically moves a centre by 0.1 eV, or by 0.3 for an early metal's d and 0.7 for a metal's p."}, "notes": ["Our DFT code projects the states on free atoms' orbitals, made orthogonal by Löwdin's method, and our own script averages over energy, so counts and shares are approximate.", "A shell's centre is the mean energy of the middle 80% of its filled states, over all its element's atoms, and its marks are the means around their 10% and 90% points. Its count includes its share of the bonds, so a formally empty shell has one too.", "Energies are from the Fermi level, and states are counted down to −12 eV, or −17 for Te 5s and Te 5p. A shell may have gaps between its marks, so its centre is a mean and needn't be a level. Weight in a distant band can pull a mark far out, and the centre too.", "Densities of states are of both spins, and are converged to about 5%, except beside narrow peaks and in dips. Those at the Fermi level are averaged over about 0.1 eV, so beside a steep edge they take in its tail.", "The rest of the states lies in shells that aren't named, such as most elements' outer s, or in no orbital, as between the atoms. Most metals' empty p shells aren't projected on, so their neighbours' counts and shares take in part of that weight.", "These states are calculated without spin–orbit coupling, which would split Te 5p.", "The remaining notes are on the crystal's structure and ground state.", "r²SCAN can give a metal moments that are too large, or that the real one lacks, and can choose the wrong order.", "r²SCAN puts the magnetic metals Cr, Fe and Co too low in energy beside many of their compounds, so this crystal's energy above the hull may be too high."], "structure": {"cell": {"a": 10.702}, "sites": [["Cu", "4a", 0, 0, 0], ["Co", "4c", 0.25, 0.25, 0.25], ["Co", "16e", 0.6255, 0.6255, 0.6255], ["Te", "16e", 0.386, 0.386, 0.386], ["Te", "16e", 0.8625, 0.8625, 0.8625]], "relaxed_in": "r²SCAN", "starting_structure": "a calculated one, made by putting other elements into a structure from the Materials Project or the Crystallography Open Database and relaxing it with the learned potential PET-OMat"}, "values": {"filled_shells": {"Cu 3d": {"electrons_per_atom": 9.8, "centre_eV": -2.96, "lower_mark_eV": -4.0, "upper_mark_eV": -1.9}, "Co 3d": {"electrons_per_atom": 7.9, "centre_eV": -1.87, "lower_mark_eV": -3.8, "upper_mark_eV": -0.9}, "Te 5s": {"electrons_per_atom": 1.8, "centre_eV": -11.77, "lower_mark_eV": -13.1, "upper_mark_eV": -8.6}, "Te 5p": {"electrons_per_atom": 4.3, "centre_eV": -3.58, "lower_mark_eV": -5.8, "upper_mark_eV": -1.1}}, "states_at_the_fermi_level_per_eV_per_atom": 0.25, "mean_states_per_eV_per_atom_in_ranges_from_the_fermi_level": {"−1.5 to 0 eV": 1.23, "−0.3 to 0 eV": 0.38, "0 to 0.3 eV": 0.32, "0 to 1.5 eV": 0.55}, "shares_at_the_fermi_level_percent": {"Te 5p": 53, "Co 3d": 38, "Cu 3d": 2, "Te 5s": 1, "the rest": 6}, "states_at_the_fermi_level_per_eV_per_atom_of_its_element": {"Cu 3d": 0.075, "Co 3d": 0.26, "Te 5s": 0.004, "Te 5p": 0.23}}, "ground_state": {"method": "r²SCAN", "program": "our DFT code", "energy_above_hull_meV_per_atom": 28, "magnetic_order": "ferromagnetic"}, "notes_on_the_results": {"notes": ["Within 1.5 eV of the Fermi level the density of states, per eV and atom and averaged over about 0.1 eV, is highest (3.67) at −1.30 eV. It stays above half of that from −1.48 to −1.12 eV. Within 1.5 eV of the Fermi level it is lowest (0.25) at the Fermi level."]}, "run_times": {"this_property": ["Our DFT code, r²SCAN single point with density of states, 2 runs (14 atoms, 11×11×11 k-mesh for the density of states, spin-polarised): 88 s (9×9×9 k-mesh) and 95 s (6×6×6 k-mesh) on 16 vCPUs."]}}